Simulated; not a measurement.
{"formula": "Sr2ZnO2BrCl", "space_group": "I4mm", "property": "band gap", "method": {"name": "HSE06, without phonons or spin–orbit coupling, but for the values that name the coupling", "program": "dft", "known_error": "In our tests on 31 oxides and halides of Zn, Cd, Ga, In, Ge, Sn or Sb, HSE06's gap was nearly always narrower than the measured one, by 0.55 eV on average."}, "notes": ["Coordinates of k are in the reciprocal axes of the conventional cell."], "values": {"band_gap_eV": 3.25, "gap_type": "indirect", "valence_top_at": "zone-boundary point k = (0.5, 0.5, 0)", "conduction_bottom_at": "Γ", "least_direct_gap_eV": 4.91, "least_direct_gap_at": "zone-boundary point k = (0.5, 0.5, 0.5)", "band_gap_with_spin_orbit_eV": 3.25}, "structure": {"cell": {"a": 4.072, "c": 16.176}, "sites": [["Sr", "2a", 0, 0, 0], ["Sr", "2a", 0, 0, 0.2016], ["Zn", "2a", 0, 0, 0.6013], ["O", "4b", 0, 0.5, 0.0989], ["Br", "2a", 0, 0, 0.4136], ["Cl", "2a", 0, 0, 0.7686]], "relaxed_in": "r²SCAN", "starting_structure": "a calculated one from the Open Quantum Materials Database"}, "ground_state": {"method": "r²SCAN", "program": "dft", "energy_above_hull_meV_per_atom": 15, "band_gap_eV": 2.25, "magnetic_order": "none"}, "notes_on_the_results": {"notes": ["Spin–orbit coupling doesn't change the gap in r²SCAN on this structure, and so is taken not to change HSE06's."]}, "run_times": {"this_property": ["HSE06 single point with band energies (7 atoms, 64 k-points, bands at 1 k-point): 6 s on 16 vCPUs (AMD EPYC).", "r²SCAN+SOC single point with band energies (7 atoms, 64 k-points, with a search for the band edges over many further k-points): 20 s on 16 vCPUs (Intel Xeon).", "Together these used 6.9 vCPU-minutes.", "Of these, the runs added for a study of the band edges with spin–orbit coupling (methods run: r²SCAN+SOC) used 5.3 vCPU-minutes.", "A calculation may also rest on runs that weren't added for it."]}}